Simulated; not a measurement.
{"formula": "YN0.5S0.5", "space_group": "Fm-3m", "property": "random alloy", "of": {"alloy": "YN1-xSx", "x": 0.5}, "method": {"name": "r²SCAN on a special quasirandom cell of 60 atoms, at 0 K and without the entropy of mixing", "program": "The DFT code, and icet 4.0 for the arrangement", "known_error": "We have no test on such alloys, and in our tests on eight alloys of two metals, the mixing energy missed the measured or fitted one by 17 meV per atom on average, and by 48 in Cu–Au."}, "notes": ["N and S differ by an odd number of valence electrons. The cell has no spin and no defect to compensate that, where a real alloy may trap or compensate its carriers.", "Neither end member was found to have moments, and the cell was calculated without spin.", "The distances are means over each shared site's 6 nearest atoms."], "caution": "Some of these results are doubtful; see the notes after them.", "values": {"mixing_energy_meV_per_atom": 82.7, "interaction_parameter_eV_per_shared_site": 0.662, "formation_energy_eV_per_atom": -2.029, "density_g_per_cm3": 5.2, "volume_Å3_per_atom": 17.88, "volume_above_vegards_law_percent": 1.1, "mean_nearest_neighbour_distances_Å": {"Y–N": 2.52, "Y–S": 2.73}}, "structure": {"cell": {"a": 5.23}, "sites": [["Y", "4a", 0, 0, 0], [{"N": 0.5, "S": 0.5}, "4b", 0.5, 0.5, 0.5]], "relaxed_in": "r²SCAN", "starting_structure": "one between the relaxed YN and YS, both begun in the structure of YN, which is a measured one from the Crystallography Open Database"}, "ground_state": {"method": "r²SCAN", "program": "dft", "energy_above_hull_meV_per_atom": 83}, "notes_on_the_results": {"notes": ["The cell has no gap in r²SCAN, so HSE06 wasn't run.", "The mixing energy takes the end members on their usual meshes, and would be 83.5 meV per atom with them on the cell's own k-points. In our tests on small cells of metals, the k-points left errors of up to 4 meV per atom in the mixing energy.", "The structure is the supercell's average, in YN's symmetry, and the atoms lie up to 0.39 Å from its sites. A learned potential took the relaxation's first steps, and DFT finished it.", "The formation energy is relative to hcp Y (ferromagnetic in r²SCAN, unlike the real metal; the moments lower that metal by about 40 meV per Y atom), orthorhombic S₈ and N₂ molecules.", "Another structure of this formula, one from Alexandria in space group R-3m, lies 75 meV per atom below the crystal. That structure has a formation energy of −2.104 eV per atom and 17.7 Å³ per atom, and is listed with 4 atoms in its primitive cell. On its own mesh of k-points, that structure's gap is zero in r²SCAN."]}, "run_times": {"this_property": ["r²SCAN single point, 3 runs (2 atoms): from 4 s (3,456 k-points) to 5 s (7×7×7 k-mesh, spin-polarised) on 4 vCPUs (AMD EPYC), summing to 13 s.", "r²SCAN relaxation (2 atoms, 9×9×9 k-mesh, 4 steps): 4 s on 4 vCPUs (AMD EPYC).", "r²SCAN single point with band energies, 2 runs (2 atoms, 9×9×9 k-mesh): 3 s (bands at 146 k-points) and 3 s (bands at 5 k-points) on 4 vCPUs (AMD EPYC).", "The learned potential PET-MAD, first guess at the structure, which DFT may not use (2 atoms): 8 s on 4 vCPUs (Intel Xeon).", "r²SCAN single point, 6 runs (2 atoms): from 4 s (6×6×6 k-mesh, spin-polarised) to 15 s (2,880 k-points) on 4 vCPUs (AMD EPYC), summing to 44 s.", "r²SCAN single point (60 atoms, 96 k-points): 2.3 min on 16 vCPUs (AMD EPYC).", "r²SCAN relaxation, 2 runs (2 atoms, 4 steps): 8 s (13×13×13 k-mesh) and 9 s (17×17×17 k-mesh) on 4 vCPUs (AMD EPYC).", "r²SCAN relaxation (60 atoms, 48 k-points, 5 steps): 2.1 min on 16 vCPUs (AMD EPYC).", "r²SCAN single point with band energies (2 atoms, 1,024 k-points, bands at 177 k-points): 5 s on 4 vCPUs (AMD EPYC).", "The learned potential PET-MAD, relaxations of the shaken end members, with the choice of their supercell (60 atoms): 30 s on 4 vCPUs (AMD EPYC).", "icet and the learned potential PET-MAD, search for a special quasirandom structure, and its relaxation to start DFT from (60 atoms): 45 s on 4 vCPUs (AMD EPYC).", "Together these used 82 vCPU-minutes.", "Its runs, timed or not, include those on its pure end members."]}}